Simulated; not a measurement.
{"series": "Films of LaNi2Si (space group R-3m) with diffuse faces", "what_changes": "the face and the current's direction", "about": "These values are gathered from the members' own records, and the series may have further members that aren't given here. A pair of members is compared in the methods that have both. The methods disagree on it if two put it in opposite orders, each by more than any stated margin, and it's otherwise too close to tell if one is within that margin. Signs are counted likewise. A percentage is null where the mean size is within the margin. Agreement between methods doesn't show that they're right.", "quantities": [{"quantity": "the resistivity at 10 nm and 295 K, in µΩ cm", "methods_and_checks": ["Plane-wave PAW DFT, on perfect crystals, each at its functional's own 0 K lattice. Each film or square line is a flawless single crystal at 295 K, with the bulk's bands, and with walls that are assumed to scatter every electron diffusely. Grain boundaries, liners, surface states and confinement are left out, so the narrowest widths only show that model's limit. It's solved in the relaxation-time approximation, in which each state takes the transport time of the nearest patch of the Fermi surface in the bulk's full Boltzmann solution for scattering by phonons. A mean is over 192 evenly spread orientations, as for long grains in series. This model passed its lab check on elemental metals' films. With diffuse faces the main method differed from 16 measured rises in resistivity of thin single-crystal films, of 6 elemental metals and nearly all from one laboratory, by 39% on average (12 too low), where our limit for passing is 50%, and gave about half of the one magnet's. It differed from 12 less certain values by a factor of 1.5 on average. An earlier study of this model missed a stricter limit on more films. Lines are unchecked. No compound has a firm check. The indices count a conventional cell whose a, b and c are 3.98, 3.98 and 15.15 Å."], "members": [{"member": "(0001), with the current along [11-20]", "r²SCAN": 14.4, "PBEsol": 16.4, "RPBE": 16.3, "r²SCAN with spin–orbit coupling": 14.5}, {"member": "(0001), with the current at right angles to [11-20]", "r²SCAN": 14.4, "PBEsol": 16.4, "RPBE": 16.3, "r²SCAN with spin–orbit coupling": 14.5}, {"member": "(10-10), with the current along [-12-10]", "r²SCAN": 17.8, "PBEsol": 19.5, "RPBE": 19.7, "r²SCAN with spin–orbit coupling": 17.9}, {"member": "(10-10), with the current at right angles to [-12-10]", "r²SCAN": 59.1, "PBEsol": 56.5, "RPBE": 62.6, "r²SCAN with spin–orbit coupling": 59.3}, {"member": "(11-20), with the current along [1-10-1]", "r²SCAN": 52.6, "PBEsol": 50.6, "RPBE": 55.7, "r²SCAN with spin–orbit coupling": 52.8}, {"member": "(11-20), with the current at right angles to [1-10-1]", "r²SCAN": 22.6, "PBEsol": 23.9, "RPBE": 24.8, "r²SCAN with spin–orbit coupling": 22.8}, {"member": "(10-11), with the current along [-12-10]", "r²SCAN": 17.9, "PBEsol": 19.6, "RPBE": 19.8, "r²SCAN with spin–orbit coupling": 18.0}, {"member": "(10-11), with the current at right angles to [-12-10]", "r²SCAN": 59.2, "PBEsol": 56.6, "RPBE": 62.7, "r²SCAN with spin–orbit coupling": 59.4}], "agreement": {"margin": 0.3, "all methods": {"on_each_member's_sign": {"agree": 8, "disagree": 0}, "on_each_pair's_order": {"agree": 25, "disagree": 0, "too_close_to_tell": 3}}, "PBEsol against r²SCAN": {"on_each_member's_sign": {"agree": 8, "disagree": 0}, "on_each_pair's_order": {"agree": 25, "disagree": 0, "too_close_to_tell": 3}, "mean_difference": 0.187, "mean_absolute_difference_as_percent_of_the_mean_size": 6.2, "mean_absolute_difference_in_changes_between_members_as_percent_of_their_mean_size": 10.3}, "RPBE against r²SCAN": {"on_each_member's_sign": {"agree": 8, "disagree": 0}, "on_each_pair's_order": {"agree": 25, "disagree": 0, "too_close_to_tell": 3}, "mean_difference": 2.49, "mean_absolute_difference_as_percent_of_the_mean_size": 7.7, "mean_absolute_difference_in_changes_between_members_as_percent_of_their_mean_size": 3.6}, "r²SCAN with spin–orbit coupling against r²SCAN": {"on_each_member's_sign": {"agree": 8, "disagree": 0}, "on_each_pair's_order": {"agree": 25, "disagree": 0, "too_close_to_tell": 3}, "mean_difference": 0.15, "mean_absolute_difference_as_percent_of_the_mean_size": 0.5, "mean_absolute_difference_in_changes_between_members_as_percent_of_their_mean_size": 0.2}}}]}